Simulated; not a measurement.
{"formula": "SrNi2Sb2", "space_group": "I4/mmm", "property": "electric field gradients and quadrupole couplings", "method": {"name": "r²SCAN", "program": "our DFT code", "known_error": "In our tests on 74 crystals, 83 quadrupole couplings of various elements lay typically 10% from the measured ones, and within 25% four times in five, though small ones can be far off."}, "notes": ["The gradients are for atoms at rest. Vzz is the tensor's principal value of largest size. A coupling is the size of eQVzz/h, for the isotope's tabulated quadrupole moment Q (Stone, IAEA, INDC(NDS)-0833, 2021).", "Spin–orbit coupling is left out, which can move the gradients at and beside Sb. In our tests it moved some heavy elements' by next to nothing, and Bi's in Bi₂Se₃ by over half.", "The gradient at Ni is less sure than the known error says. In our repeats of gradients over 0.3 × 10²¹ V/m² that passed our other checks, our DFT code's and VASP's sizes differed by over a quarter at 17 of 48 sites of Ni and 12 of 44 of Ir, against 4% of all others."], "caution": "Some of these results are doubtful; see the notes after them.", "structure": {"cell": {"a": 4.434, "c": 10.82}, "sites": [["Sr", "2a", 0, 0, 0], ["Ni", "4d", 0, 0.5, 0.25], ["Sb", "4e", 0, 0, 0.359]], "relaxed_in": "r²SCAN", "starting_structure": "a calculated one from the Materials Project"}, "values": {"sites": {"Sr": {"Vzz_1e21_V_per_m2": -1.32, "asymmetry": 0.0, "isotope": "87Sr", "quadrupole_coupling_size_MHz": 9.73, "highest_NQR_line_MHz": 1.62}, "Ni": {"Vzz_1e21_V_per_m2": 0.67, "asymmetry": 0.0, "isotope": "61Ni", "quadrupole_coupling_size_MHz": 2.63, "highest_NQR_line_MHz": 1.32}, "Sb": {"Vzz_1e21_V_per_m2": 21.5, "asymmetry": 0.0, "Vzz_axis": "along c", "isotope": "121Sb", "quadrupole_coupling_size_MHz": 282, "highest_NQR_line_MHz": 84.7}}}, "ground_state": {"method": "r²SCAN", "program": "our DFT code", "energy_above_hull_meV_per_atom": 7, "magnetic_order": "none"}, "notes_on_the_results": {"notes": ["By Löwdin's projections, Sb's p orbital along the axis of Vzz holds 1.08 electrons, and the two across it 1.30 each on average. These counts move charge from anions to cations, so they compare only between sites with like neighbours, and to about 0.03 electron. They can explain a change of tens of percent in a gradient, but no smaller one.", "At Sr and Ni, a coarser mesh of k-points may change the gradient by up to a quarter, or by 0.04 × 10²¹ V/m² where it is small.", "The remaining notes are on the crystal's structure and ground state.", "Another structure of this formula, one built by analogy with a form of SrPd₂Sb₂, in space group P4/nmm, lies 6 meV per atom below the crystal."]}, "run_times": {"this_property": ["Our DFT code, r²SCAN single point with electric field gradients, 2 runs (5 atoms): 10 s (1,728 k-points) and 50 s (4,000 k-points) on 4 vCPUs (AMD EPYC).", "Our DFT code, r²SCAN single point (5 atoms, 864 k-points): 23 s on 4 vCPUs (AMD EPYC).", "Together these used 5.5 vCPU-minutes."]}}